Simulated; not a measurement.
{"formula": "AsSeI", "space_group": "P2_1/c", "property": "relaxed structure and ground state", "method": {"name": "BEEF-vdW", "program": "VASP 6.6.1", "in_general": "The crystal is relaxed with density functional theory in VASP, a plane-wave PAW code, using BEEF-vdW, a nonlocal van der Waals functional that was trained on molecules, solids and surfaces, with spin. DFT starts from a learned potential's guess (PET-MAD or PET-OMat) where that lies near the starting structure, and from the starting structure too where the guess goes far. A few collinear magnetic orders are tried wherever a moment survives, and the relaxation keeps the starting symmetry unless such an order lowers it. All this is at 0 K, for perfectly ordered crystals, without zero-point energy, spin–orbit coupling or a Hubbard U. VASP gives the energies, forces and stresses, and our own optimiser moves the atoms and the cell, with the stress corrected for the finite cutoff.", "caveats": ["Spin–orbit coupling, which is left out, may narrow this gap. In our tests on 207 iodides, pooled over methods from PBE and r²SCAN to hybrids and G₀W₀, it took 0.2 eV off the gap in the median, and up to 0.5."]}, "values": {"volume_Å3_per_atom": 36.81, "density_g_per_cm3": 4.22, "formation_energy_eV_per_atom": -0.168, "band_gap_eV": 1.66, "least_direct_gap_eV": 1.7, "magnetic_order": "none"}, "structure": {"cell": {"a": 9.733, "b": 4.407, "c": 14.217, "beta": 133.59}, "sites": [["As", "4e", 0.2091, 0.228, 0.3611], ["Se", "4e", 0.0873, 0.6215, 0.1945], ["I", "4e", 0.3557, -0.0581, 0.0733]], "relaxed_in": "BEEF-vdW", "starting_structure": "a measured one from the Crystallography Open Database", "before_relaxation": {"space_group": "P2_1/c", "cell": {"a": 8.839, "b": 4.189, "c": 12.729, "beta": 129.99}, "sites": [["As", "4e", 0.2187, 0.1378, 0.3608], ["Se", "4e", 0.0844, 0.5389, 0.1814], ["I", "4e", 0.3577, 0.0106, 0.0819]]}}, "measured": ["Measured at an unlisted temperature: a = 8.839 Å, b = 4.189 Å, c = 12.729 Å and β = 129.99° (Doklady Akademii Nauk SSSR 251, 1396, 1980; COD 1530126). The relaxed volume is 22.3% larger. In the measured cell, the relaxed fractional coordinates put the farthest atom 0.39 Å from its measured place."], "notes_on_the_results": {"notes": ["Relaxed AsSeI: space group P2_1/c, 12 atoms in the primitive cell, 36.81 Å³ per atom, 4.22 g/cm³", "Neighbours: As has 2 Se at 2.45 and 2.48 Å and 1 I at 2.71 Å [AsSe₂I trigonal pyramid]. Se has 2 As at 2.45 and 2.48 Å (97° apart). I has 1 As at 2.71 Å.", "The strongest bonds, judged by their lengths, form chains, and the shortest contact between those is As–I at 3.78 Å.", "DFT ends in this structure from a learned potential's guess, which lay near the starting structure.", "Formation energy: −0.168 eV per atom, from grey As (space group R-3m), trigonal Se (space group P3_121) and solid I₂ (space group Cmce).", "Magnetism: no moments survive from a start with parallel spins.", "Band gap (BEEF-vdW): 1.66 eV, indirect, from Γ to the zone-boundary point k = (0.5, 0, −1). The least direct gap is 1.70 eV, at a point near k = (0.5, 0, −0.85). Spin–orbit coupling, which is left out, may narrow this gap. In our tests on 207 iodides, pooled over methods from PBE and r²SCAN to hybrids and G₀W₀, it took 0.2 eV off the gap in the median, and up to 0.5. Here k is in the reciprocal axes of the conventional cell."]}, "run_times": {"this_calculation": ["VASP, BEEF-vdW single point (12 atoms, 12 k-points, spin-polarised, light settings): 49 s on 16 vCPUs (Intel Xeon).", "The learned potential PET-OMat, finite-difference Hessian to precondition DFT's relaxation, 2 runs (12 atoms): 13 to 14 s each on 4 vCPUs (AMD EPYC).", "VASP, BEEF-vdW relaxation, 2 runs (12 atoms): 5.1 min (12 k-points, 7 steps) and 5.5 min (48 k-points, 3 steps) on 16 vCPUs.", "VASP, BEEF-vdW single point with band energies (12 atoms, 24 k-points, bands at 124 k-points): 5.3 min on 16 vCPUs (AMD EPYC).", "Together these used 4.5 vCPU-hours."]}}